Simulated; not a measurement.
{"formula": "AcTcPO", "space_group": "P4/nmm", "property": "plasma frequency and Fermi velocity", "method": {"name": "r²SCAN", "program": "The DFT code and BoltzTraP2 26.3.1", "known_error": "In our tests on 28 metals, its plasma frequencies missed the measured ones by 13% in the median and were mostly too high, most of all in the magnets Fe and FeSn, at 1.7 and 2.6 times the measured."}, "notes": ["BoltzTraP2 interpolated the bands from 324 irreducible k-points. The sums over the Fermi surface are at 300 K, without spin–orbit coupling. The plasma frequency is Drude's, unscreened. All electrons are taken to have one mean free path λ, which isn't calculated. Correlations that make electrons heavier are left out.", "These are the figures of the magnetic order that is given, and can change much with that order."], "caution": "The crystal's structure or ground state is in some doubt; see the notes after the results.", "structure": {"origin_choice": 2, "cell": {"a": 4.165, "c": 8.791}, "sites": [["Ac", "2c", 0.25, 0.25, 0.3519], ["Tc", "2a", 0.75, 0.25, 0], ["P", "2c", 0.25, 0.25, 0.8764], ["O", "2b", 0.75, 0.25, 0.5]], "relaxed_in": "r²SCAN", "starting_structure": "a calculated one from the Alexandria database"}, "values": {"plasma_frequency_eV": 3.46, "rms_fermi_velocity_1e5_m_per_s": 4.2, "resistivity_times_mean_free_path_1e-16_ohm_m2": 17.9, "lowest_plasma_frequency_eV": 0.4, "highest_plasma_frequency_eV": 4.23, "resistivity_times_mean_free_path_along_best_axis_1e-16_ohm_m2": 12.0, "resistivity_times_mean_free_path_along_worst_axis_1e-16_ohm_m2": null, "spin_polarisation_of_current_percent": -14}, "ground_state": {"method": "r²SCAN", "program": "dft", "energy_above_hull_meV_per_atom": 0, "magnetic_order": "ferromagnetic", "kind_of_order_is_decided_in_this_method": false}, "notes_on_the_results": {"notes": ["The plasma frequency is 4.23 eV in the ab plane and 0.40 along c, with a root mean square of 3.46.", "The resistivity times λ is 12.0 × 10⁻¹⁶ Ω m² in the ab plane and 1200 along c, with a harmonic mean of 17.9. A product of over 999 isn't given as a value, since it is only rough, and the k-mesh's noise can make it far too low.", "The mean plasma frequency is 2.27 eV for the majority spin and 2.62 eV for the minority spin, which add in squares. In these sums the two spins have 0.18 and 0.31 states per eV and atom, with root-mean-square velocities of 4.52 and 4.01 × 10⁵ m/s. With one relaxation time, the current's spin polarisation is 14%, in favour of the minority spin.", "The remaining notes are on the crystal's structure and ground state.", "The magnetic order is undecided, since the lowest states are too close to rank with confidence. DFT often gives a metal weak moments that the real one lacks, so this one's may not be real."]}, "run_times": {"this_property": ["r²SCAN single point with band energies, 5 runs (8 atoms, 576 k-points, spin-polarised): from 11 s (bands at 60 k-points) to 71 s (bands at 320 k-points) on 16 vCPUs, summing to 3.5 min.", "BoltzTraP2, band interpolation and Boltzmann transport, 3 runs (8 atoms, 12 bands): from 5 s (60 irreducible k-points) to 7 s (324 irreducible k-points) on 4 vCPUs (AMD EPYC), summing to 17 s.", "Together these used 57 vCPU-minutes."]}}